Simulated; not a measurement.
{"formula": "TbCrO3", "space_group": "Pnma", "property": "band gap and magnetic moments under pressure", "method": {"name": "r²SCAN+U (U = 1 eV on Cr), from cells of slightly less and more volume with the shape and atoms relaxed, at 0 K", "program": "our DFT code", "known_error": "In our tests of r²SCAN on nine mostly stiff crystals without moments, the gap's dE/d ln V was on average 1.0 eV from the measured one and its dE/dP 7 meV per GPa, though a soft crystal's error per GPa can be many times that, and those tests say nothing of a magnet's slopes; none of those tests used our PAW files with 4f in the core."}, "notes": ["With 4f held in the core, the band edges are those of the other electrons, and the real crystal may have a 4f level between them.", "The remaining notes are on the crystal's structure and ground state.", "Tb is calculated as trivalent, with its 4f electrons held in the core, so their moment and levels are left out. Its PAW file is pslibrary's, regenerated with an added f projector that was set by agreement with VASP.", "Tb's filled 4f level can really lie above the anions' bands, and narrow the gap greatly.", "In our tests on oxides, the gap in r²SCAN with a U missed measured ones by 0.5 eV on average, and was about as often too wide as too narrow.", "r²SCAN+U can choose the wrong magnetic order, or give one to a crystal that really has none."], "caution": "Some of these results are doubtful; see the notes after them.", "values": {"gap_slope_with_pressure_meV_per_GPa": 3.6, "gap_slope_with_log_volume_eV": -0.75, "least_direct_gap_slope_with_log_volume_eV": null, "log_moment_slope_with_log_volume": 0.26, "hydrostatic_bulk_modulus_GPa": 209}, "structure": {"cell": {"a": 5.535, "b": 7.563, "c": 5.259}, "sites": [["Tb", "4c", 0.0659, 0.25, 0.4825], ["Cr", "4a", 0, 0, 0], ["O", "4c", 0.4669, 0.25, 0.6031], ["O", "8d", 0.1996, 0.553, 0.6953]], "relaxed_in": "r²SCAN+U (U = 1 eV on Cr)", "starting_structure": "a calculated one from the Materials Project"}, "ground_state": {"method": "r²SCAN+U", "program": "our DFT code", "energy_above_hull_meV_per_atom": 0, "band_gap_eV": 2.98, "magnetic_order_without_4f_moments": "antiferromagnetic"}, "notes_on_the_results": {"notes": ["With 2% less and more volume (steps of 0.02 in ln V), and the shape and atoms relaxed, in the same magnetic order, the pressure changes by +4.36 and −4.00 GPa, which is a bulk modulus of 209 GPa. Each 1% of volume changes a by 0.31%, b by 0.34% and c by 0.35%.", "The r²SCAN+U gap changes by +13 meV when squeezed and by −17 meV when stretched, so dE/d ln V is −0.75 eV and dE/dP is 3.6 meV per GPa.", "The least direct gap changes by +14 meV when squeezed and by −27 meV when stretched. Those make no single slope. The squeezed side alone gives a dE/d ln V of −0.72 eV and the stretched side −1.33, and neither counts as a result.", "The integral of the spin density's size, which is 0.60 μB per atom, changes by −0.51% when squeezed and by +0.51% when stretched, so d ln m/d ln V is 0.26.", "A slope of under 1 eV in the volume is within the method's error, so even its sign is unsure."]}, "run_times": {"this_property": ["Our DFT code, r²SCAN+U relaxation in a fixed cell, 8 runs (20 atoms, 200 k-points, spin-polarised): from 22 s (2 steps) to 46 s (4 steps) on 16 vCPUs (AMD EPYC), summing to 4.7 min.", "Our DFT code, r²SCAN+U single point with band energies, 3 runs (20 atoms, 200 k-points, spin-polarised): from 25 s (bands at 54 k-points) to 26 s (bands at 75 k-points) on 16 vCPUs (AMD EPYC), summing to 76 s.", "Together these used 95 vCPU-minutes."]}}